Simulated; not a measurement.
{"formula": "Sr2MnZrS5", "space_group": "Cmc2_1", "property": "lattice thermal conductivity", "of": {"temperature_K": 300}, "method": {"name": "the phonons' Boltzmann equation with three-phonon, four-phonon and isotope scattering but none by spins, and wave-like tunnelling between branches, on forces from r²SCAN", "program": "The DFT code, phono3py 4.13 and FourPhonon 1.3, with our own scripts for the force constants", "known_error": "In our test of r²SCAN near 300 K on 44 crystals that are bonded in three dimensions, it lay typically 13% above single crystals' measured values and 50% above polycrystals', and one in ten was off by a factor of 2. None of those was a metal or a magnet, or held hydrogen."}, "notes": ["The crystal is taken as perfectly ordered, and any mixing of its elements on one kind of site, as in a solid solution, would usually lower the conductivity, and greatly if their masses differ widely.", "The conductivity is a mean over directions, for the perfect lattice as it is at 0 K, whether or not that survives to this temperature.", "The force constants were fitted to the forces in 40 randomly displaced supercells, with Born charges found by perturbation theory with PBEsol+U, on the crystal as relaxed in that, with a U of 3.9 eV on Mn.", "The strongest bonds set the cubic forces' share, which says little of a loosely held atom.", "The carriers' medians are weighted by the heat that each mode carries, and that of the free path needn't be the product of the other two. These medians follow whichever modes still carry the heat, so more scattering can raise them.", "The carriers' speed along a direction is only its part that way, and the figures that name no direction are of the mean.", "Branches are counted from the lowest at each wavevector.", "The phonons' mesh has 390 wavevectors, and a listed mode's share of the heat is that of all its equivalent wavevectors together. The modes nearest Γ also stand for the longer waves that the mesh misses, so their shares, and those of the lowest frequencies, depend on the mesh.", "Tunnelling between branches is in the conductivity, and is left out of the shares of the heat and of the medians.", "An element's sites are numbered in the order in which the structure lists them.", "The heat capacity and the diffusivity too are the vibrations' alone.", "Wavevectors q are in the reciprocal axes of the conventional cell.", "The remaining notes are on the crystal's structure and ground state.", "r²SCAN can choose the wrong magnetic order, or give one to a crystal that really has none."], "caution": "The crystal's structure or ground state is in some doubt; see the notes after the results.", "structure": {"cell": {"a": 3.927, "b": 17.093, "c": 12.513}, "sites": [["Sr", "4a", 0, 0.102, 0], ["Sr", "4a", 0, 0.127, 0.3634], ["Mn", "4a", 0, 0.4418, 0.2301], ["Zr", "4a", 0, 0.2127, 0.6528], ["S", "4a", 0, 0.062, 0.6238], ["S", "4a", 0, 0.2803, 0.014], ["S", "4a", 0, 0.3033, 0.2914], ["S", "4a", 0, 0.3581, 0.6743], ["S", "4a", 0, 0.501, 0.3972]], "relaxed_in": "r²SCAN", "starting_structure": "a calculated one from the Alexandria database"}, "values": {"conductivity_W_per_m_K": 1.5, "conductivity_by_axis_W_per_m_K": {"a": 2.5, "b": 0.99, "c": 0.89}, "isotopically_pure_conductivity_W_per_m_K": 1.5, "conductivity_in_100_nm_grains_W_per_m_K": 1.2, "conductivity_by_axis_within_one_100_nm_grain_W_per_m_K": {"a": 2.1, "b": 0.76, "c": 0.65}, "frequency_below_which_heat_is_carried_in_100_nm_grains_cm-1": {"50%": 60, "90%": 157}, "percent_of_heat_by_the_lowest_three_branches_in_100_nm_grains": 46, "lattice_thermal_diffusivity_mm2_per_s": 0.9, "isochoric_heat_capacity_MJ_per_m3_K": 1.64, "heat_carriers": {"median_free_path_nm": 13, "median_speed_km_per_s": 2.1, "median_lifetime_ps": 7.0, "percent_of_heat_capacity_that_carries_half_the_heat": 0.85}, "heat_carriers_along_the_best_direction": {"median_speed_km_per_s": 1.5, "median_lifetime_ps": 4.2, "percent_of_heat_capacity_that_carries_half_the_heat": 1.8}, "heat_carriers_along_the_worst_direction": {"median_speed_km_per_s": 1.6, "median_lifetime_ps": 12, "percent_of_heat_capacity_that_carries_half_the_heat": 0.13}, "frequency_below_which_heat_is_carried_cm-1": {"50%": 42, "90%": 137}, "percent_of_heat_by_frequency_cm-1": {"0 to 20": 15, "20 to 40": 34, "40 to 60": 13, "60 to 80": 12, "80 to 100": 8, "100 to 120": 6, "120 to 140": 3, "140 to 160": 3, "160 to 180": 2, "over 180": 5}, "percent_of_heat_by_branch": {"1": 16, "2": 22, "3": 19, "4": 4, "5": 3, "6": 2, "7 to 54": 32}, "modes_that_carry_the_most_heat": [{"branch": 3, "at": "q = (1/13, 0, 0)", "equivalent_wavevectors": 2, "frequency_cm-1": 35, "speed_km_per_s": 5.2, "lifetime_ps": 22, "percent_of_heat": 4.9}, {"branch": 2, "at": "q = (1/13, 0, 0)", "equivalent_wavevectors": 2, "frequency_cm-1": 19, "speed_km_per_s": 2.8, "lifetime_ps": 49, "percent_of_heat": 3.2}, {"branch": 2, "at": "q = (0, 1/3, 0)", "equivalent_wavevectors": 2, "frequency_cm-1": 18, "speed_km_per_s": 2.7, "lifetime_ps": 47, "percent_of_heat": 2.9}, {"branch": 3, "at": "q = (0, 0, 1/5)", "equivalent_wavevectors": 2, "frequency_cm-1": 21, "speed_km_per_s": 3.7, "lifetime_ps": 29, "percent_of_heat": 2.5}, {"branch": 1, "at": "q = (0, 0, 1/5)", "equivalent_wavevectors": 2, "frequency_cm-1": 14, "speed_km_per_s": 2.6, "lifetime_ps": 59, "percent_of_heat": 2.5}, {"branch": 2, "at": "q = (1/13, 0, 1/5)", "equivalent_wavevectors": 4, "frequency_cm-1": 23, "speed_km_per_s": 2.5, "lifetime_ps": 28, "percent_of_heat": 2.4}, {"branch": 3, "at": "q = (1/13, 0, 1/5)", "equivalent_wavevectors": 4, "frequency_cm-1": 40, "speed_km_per_s": 4.3, "lifetime_ps": 9.0, "percent_of_heat": 2.1}, {"branch": 3, "at": "q = (0, 1/3, 0)", "equivalent_wavevectors": 2, "frequency_cm-1": 28, "speed_km_per_s": 4.1, "lifetime_ps": 16, "percent_of_heat": 2.1}], "heat_capacity_weighted_anharmonic_linewidth_percent_of_frequency": 3.5, "cubic_forces_at_classical_thermal_displacements_percent_of_harmonic": 19, "four_phonon_percent_of_heat_carrying_phonons_scattering": 10, "tunnelling_percent_of_conductivity": 15}, "ground_state": {"method": "r²SCAN", "program": "dft", "energy_above_hull_meV_per_atom": 19, "magnetic_order": "antiferromagnetic"}, "notes_on_the_results": {"notes": ["The forces are those of the antiferromagnetic state that was calculated, at 0 K. Its spins then have less symmetry than the crystal, so the fit averages the force constants over their domains, and misses the harmonic forces by 0.4%. Heat that the spins carry is left out, and so is their scattering of phonons. That scattering would lower the lattice's part, above all where the spins are disordered. In our test at 300 K, MnF₂, MnO and MnTe, and NiO and Fe₂O₃ with a U, came out at 0.7 to 1.4 times their measured conductivities, but Cr₂O₃ at 3.4 times.", "The conductivity would be 11% higher without four-phonon scattering, and 2% lower in the relaxation-time approximation.", "Our own correction for the longest sound waves, which phono3py's mesh samples poorly, gives 13% of the conductivity.", "The grains' walls are taken to scatter every phonon. The conductivity in grains includes 0.22 W/(m K) of tunnelling, which was calculated again with the walls' scattering added to the modes' widths. The values by axis within one grain include tunnelling.", "Tunnelling isn't calculated again for the mean values without four-phonon scattering and with one isotope of each element, but is held at 0.22 W/(m K).", "By the fitted force constants, the lowest optical mode at Γ is 46 cm⁻¹, with 36% of its kinetic energy on Sr (29% on Sr1), 32% on S and 23% on Zr; and the lowest mode of the waves that double the cell, at q = (0, 0, 1/2), is 33 cm⁻¹, moving the atoms mostly along b, with 42% of its kinetic energy on Sr (26% on Sr1 and 16% on Sr2), 29% on S and 19% on Zr. Under 40 cm⁻¹ the fit can be off by tens of cm⁻¹, and can hide a weak instability. A mode can be low because its atoms are heavy, so these shares needn't show which atom is held most loosely.", "A separate calculation of its harmonic spectrum, by frozen waves, found no imaginary mode at its own wavevectors.", "The remaining notes are on the crystal's structure and ground state.", "Without a U, the gap in r²SCAN of a compound with moments on an open d shell can be several times too narrow."]}, "run_times": {"this_property": ["Drawing of randomly displaced supercells: 2 s on 4 vCPUs (AMD EPYC).", "r²SCAN single point, 44 runs (spin-polarised): from 34 s (144 atoms, 2 k-points) to 4.8 min (180 atoms, 2×2×2 k-mesh) on 16 vCPUs, summing to 56 min.", "PBEsol+U single point (36 atoms, 12 k-points, spin-polarised): 43 s on 4 vCPUs (AMD EPYC).", "PBEsol+U single point, 2 runs (36 atoms, spin-polarised): 39 s (60 k-points) and 47 s (64 k-points) on 16 vCPUs (AMD EPYC).", "PBEsol+U relaxation (36 atoms, 24 k-points, spin-polarised, 7 steps): 53 s on 16 vCPUs (AMD EPYC).", "PBEsol+U single point with band energies, 3 runs (36 atoms, 60 k-points, spin-polarised): from 81 s (bands at 20 k-points) to 2.9 min (bands at 86 k-points) on 16 vCPUs (AMD EPYC), summing to 5.8 min.", "PBEsol+U DFPT permittivity and Born charges with their ground state (36 atoms, 36 k-points, further k-points of its own for the field's response, spin-polarised): 6.5 min on 16 vCPUs (AMD EPYC).", "phono3py and FourPhonon, phonon Boltzmann transport with three-phonon scattering and randomly sampled four-phonon processes, after a fit of force constants to given forces (18 atoms, 390 three-phonon q-points): 3.8 min on 16 vCPUs (Intel Xeon).", "Together these used 20 vCPU-hours."]}}